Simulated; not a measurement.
{"formula": "Cs2CePa2Se6", "space_group": "C2/m", "property": "band gap", "method": {"name": "HSE06, without phonons or spin–orbit coupling", "program": "dft", "known_error": "In our tests HSE06 and r²SCAN disagreed on which magnets are half-metals, as on Co₂MnSi and Co₂FeSi, and we have no test of one spin's gap against measurement."}, "notes": ["HSE06 exaggerates a metal's splitting of the spins, and can make a half-metal of one that really has no such gap, or no moments.", "The calculation keeps the crystal's symmetry, so it could miss a gap that needs orbitals or charges to order, or atoms to pair.", "The remaining notes are on the crystal's structure and ground state.", "Few compounds of Pa have been made, so a missing competing phase is likelier than usual.", "r²SCAN leaves the 4f electron of trivalent Ce at the Fermi level, which can make an insulator a metal. A partly filled 4f shell has several states in r²SCAN, and a calculation can end in one that is up to 0.1 eV per atom above the lowest.", "A partly filled 5f shell has several states in r²SCAN, and a calculation can end in one that is up to 0.1 eV per atom above the lowest, with another gap and another ranking of the magnetic orders.", "r²SCAN puts the filled 5f levels of protactinium too high and the empty ones too low, which can close a gap, and then makes its magnetic order unreliable.", "r²SCAN+rVV10 can give a metal moments that are too large, or that the real one lacks, and can choose the wrong order."], "caution": "The crystal's structure or ground state is in some doubt; see the notes after the results.", "values": {"band_gap_eV": 0.0, "gap_of_one_spin_eV": 3.33}, "structure": {"cell": {"a": 7.414, "b": 12.798, "c": 8.817, "beta": 105.7}, "sites": [["Cs", "4g", 0, 0.1658, 0], ["Ce", "2c", 0, 0, 0.5], ["Pa", "4h", 0, 0.3368, 0.5], ["Se", "4i", 0.2786, 0, 0.3087], ["Se", "8j", 0.2303, 0.1724, 0.6859]], "relaxed_in": "r²SCAN+rVV10", "starting_structure": "a calculated one from the Alexandria database"}, "ground_state": {"method": "r²SCAN+rVV10", "program": "dft", "energy_above_hull_meV_per_atom": 39, "band_gap_eV": 0.0, "band_gap_with_spin_orbit_eV": 0.0, "magnetic_order": "ferromagnetic", "kind_of_order_is_decided_in_this_method": false}, "notes_on_the_results": {"notes": ["It is a half-metal in HSE06: the minority spin has a gap of 3.33 eV, with the Fermi level about 3.2 eV above the gap's lower edge.", "In r²SCAN+rVV10 it is a half-metal too.", "The remaining notes are on the crystal's structure and ground state.", "The ground state's moments on protactinium are the spins alone, without the orbital moments that spin–orbit coupling brings. The real moments on protactinium, and their order, may be quite different, or they may vanish.", "The magnetic order is undecided, since an order that lay near or below parallel spins in rougher runs has no final run on this structure.", "Spin–orbit coupling takes the ground state's density of states at the Fermi level from 0.38 to 0.51 per eV per atom."]}, "run_times": {"this_property": ["HSE06 single point with band energies, with its SCF unconverged, 6 runs (11 atoms, 48 k-points, bands at 5 k-points, spin-polarised): 4.3 to 8.8 min each on 32 vCPUs (Intel Xeon), summing to 40 min.", "PBEsol+U single point, with its SCF unconverged (11 atoms, 8 k-points, spin-polarised): 16 min on 4 vCPUs (Intel Xeon).", "PBEsol+U single point, 3 runs (11 atoms, 8 k-points, spin-polarised): 47 s to 11 min each on 4 vCPUs (Intel Xeon), summing to 18 min.", "PBEsol+U search for the lowest filling of the orbitals (11 atoms, 8 k-points, spin-polarised, light settings): 5.4 min on 4 vCPUs (Intel Xeon).", "HSE06 single point with band energies (11 atoms, 48 k-points, bands at 5 k-points, spin-polarised): 12 min on 32 vCPUs (Intel Xeon).", "Together these used 30 vCPU-hours."]}}